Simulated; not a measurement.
{"formula": "MgPdPtCu", "space_group": "Pmmm", "property": "optical response and colour of a metal", "method": {"name": "r²SCAN", "program": "dft", "known_error": "In our tests on 21 metals, its reflectance near 633 nm missed the measured one by 4 percentage points in the median, but by 19 to 28 in copper, TiN and AuAl₂, and in an earlier test by 38 in VN."}, "notes": ["The spectrum is that of independent particles, without local fields or spin–orbit coupling. The free electrons' damping isn't calculated, but taken as 0.1 eV. The transitions between bands are smeared by 0.1 eV, and their lifetimes, which would smooth peaks and dips, are left out.", "A reflectance is a flat surface's at normal incidence, and the colour is that of its mirror reflection in daylight. They and ε are means over polarisations. The film is free-standing and has that mean ε, and the sunlight is AM1.5G. The sphere is far smaller than the wavelength, and a value for a range is a mean over photon energy. The dip is the lowest clear local minimum from 390 to 750 nm, and its place is only rough.", "r²SCAN puts the filled d bands of Cu too high, so any transitions from them begin too low, in a true metal by some tenths of an eV.", "The lowest plasmon is taken as the first energy at which ε₁ rises through zero with an ε₂ under 2, or under 5 if that zero is sharp."], "structure": {"cell": {"a": 3.507, "b": 4.013, "c": 4.062}, "sites": [["Mg", "1a", 0, 0, 0], ["Pd", "1f", 0.5, 0.5, 0], ["Pt", "1d", 0.5, 0, 0.5], ["Cu", "1g", 0, 0.5, 0.5]], "relaxed_in": "r²SCAN", "starting_structure": "a calculated one from the Alexandria database"}, "values": {"unscreened_plasma_energy_of_free_electrons_eV": 6.45, "least_unscreened_plasma_energy_over_polarisations_eV": 6.12, "polarisation_of_plasmon_and_onset": "along a", "lowest_plasmon_eV": null, "interband_onset_eV": null, "reflectance_percent": {"450 nm": 60, "550 nm": 61, "633 nm": 57, "650 nm": 57}, "permittivity_at_633_nm": {"ε1": -2.0, "ε2": 22}, "dip_in_reflectance": {"wavelength_nm": 740, "reflectance_percent": 55}, "interband_ε2": {"0.5 eV": 22, "0.75 eV": 17, "1 eV": 18, "1.25 eV": 18, "1.5 eV": 17, "2 eV": 21, "3 eV": 10, "5 eV": 5.8}, "plasmonic_quality_−ε1/ε2_at_633_nm": 0.09, "colour_CIELAB": {"L*": 82, "a*": -2, "b*": 1, "C*": 2}, "sunlight_absorbed_by_an_opaque_piece_percent": 36, "daylight_through_a_10_nm_film_percent": 21, "width_of_hyperbolic_range_eV": 0.0, "absorption_of_a_small_sphere_in_water_um2_per_um3": {"400 to 700 nm": 17, "700 to 1350 nm": 6.4}, "mean_interband_ε2_from_800_to_2500_nm": 18}, "ground_state": {"method": "r²SCAN", "program": "dft", "energy_above_hull_meV_per_atom": 13, "magnetic_order": "none"}, "notes_on_the_results": {"notes": ["The free electrons' plasma energy is 6.45 eV (6.8 along a, 6.4 along b and 6.1 along c). The plasmon is given for light polarised along a, where the crystal conducts best. That polarisation's ε₁ first rises through zero at 7.73 eV, but with an ε₂ of 2.7 that is too damped to count as a plasmon. With such a loss a zero counts only if its width is under a fifth of its energy, and this one's width is more than that energy. That polarisation has no plasmon up to 24 eV.", "Up to 8 eV, the mean ε₂ of the transitions between bands has a local peak of 21 at 2.0 eV. For light polarised along a, the ε₂ of the transitions between bands is already over 1 at 0.3 eV, the lowest energy that is looked at, so no onset is given.", "At 633 nm, by axis, ε is −7.0 + 19i along a, −1.7 + 22i along b and 2.8 + 24i along c. Depending on the polarisation, it reflects 61% along a, 56% along b and 55% along c, a contrast of 6 points.", "The absorption of a small sphere of it in water has no strong, clear peak between 0.5 and 5 eV, but rises to 81 μm² per μm³ by 5 eV. The sphere's plasmon needs ε₁ near −3.5 and a small ε₂.", "From 1.57 eV to 2.06 eV, ε₁ is negative for one polarisation and positive for another, and that is the widest of several such stretches. But to count as hyperbolic it has to be larger in size than ε₂ in both, and no such range is 0.05 eV wide. Within that stretch it comes nearest at 1.76 eV, where ε is −8.7 + 20i along a, 0.18 + 19i along b and 4.4 + 20i along c."]}, "run_times": {"this_property": ["r²SCAN single point with independent-particle optics (4 atoms, 1,008 k-points, 504-point k-mesh for the optics, 62 bands, k·p interpolation between the k-points): 59 s on 4 vCPUs (AMD EPYC)."]}}